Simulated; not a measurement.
{"formula": "Cd3As2", "space_group": "I4_1/acd", "property": "relaxed structure and ground state", "method": {"name": "vdW-DF2", "program": "VASP 6.6.1", "in_general": "The crystal is relaxed with density functional theory in VASP, a plane-wave PAW code, using vdW-DF2, a nonlocal van der Waals functional, with spin. DFT starts from a learned potential's guess (PET-MAD or PET-OMat) where that lies near the starting structure, and from the starting structure too where the guess goes far. A few collinear magnetic orders are tried wherever a moment survives, and the relaxation keeps the starting symmetry unless such an order lowers it. All this is at 0 K, for perfectly ordered crystals, without zero-point energy, spin–orbit coupling or a Hubbard U. VASP gives the energies, forces and stresses, and our own optimiser moves the atoms and the cell, with the stress corrected for the finite cutoff."}, "structure": {"origin_choice": 2, "cell": {"a": 13.419, "c": 26.876}, "sites": [["Cd", "32g", 0.1028, 0.1469, 0.3233], ["Cd", "32g", 0.1184, 0.0902, 0.0615], ["Cd", "32g", 0.1117, 0.1045, 0.6977], ["As", "16d", 0, 0.25, 0.247], ["As", "16e", 0.2487, 0, 0.25], ["As", "32g", 0.0044, -0.0009, 0.6272]], "relaxed_in": "vdW-DF2", "starting_structure": "a measured one from the Crystallography Open Database", "before_relaxation": {"space_group": "I4_1/acd", "origin_choice": 2, "cell": {"a": 12.633, "c": 25.427}, "sites": [["Cd", "32g", 0.1078, 0.1383, 0.3225], ["Cd", "32g", 0.1188, 0.1061, 0.0625], ["Cd", "32g", 0.1196, 0.1105, 0.6975], ["As", "16d", 0, 0.25, 0.2507], ["As", "16e", 0.2392, 0, 0.25], ["As", "32g", 0.0079, 0.004, 0.6268]]}}, "values": {"volume_Å3_per_atom": 30.25, "density_g_per_cm3": 5.35, "formation_energy_eV_per_atom": -0.089, "band_gap_eV": 0.0, "magnetic_order": "none"}, "measured": ["Measured at 100 K: a = 12.633 Å and c = 25.427 Å (Ali et al., Inorganic Chemistry, 2014; COD 4337945). The relaxed volume is 19.3% larger. In the measured cell, the relaxed fractional coordinates put every atom within 0.21 Å of its measured place. One Cd atom's nearest Cd in the measured crystal lies at 3.21 Å, and in the relaxed one those two lie 3.50 Å apart. Either the calculation or the measurement may be at fault, since published coordinates are often much less sure than the cell."], "notes_on_the_results": {"notes": ["Relaxed Cd₃As₂: space group I4_1/acd, 80 atoms in the primitive cell, 30.25 Å³ per atom, 5.35 g/cm³", "Neighbours: Cd1 has 4 As (3 at 2.77 to 2.83 and 1 at 3.41 Å) [CdAs₄ tetrahedron, uneven bonds, angles 98 to 119°]. Cd2 has 4 As (2 at 2.70 to 2.71 and 2 at 3.10 to 3.28 Å, the nearest two 127° apart) and 1 Cd at 3.50 Å [CdAs₄ tetrahedron, uneven bonds, angles 94 to 127°]. Cd3 has 4 As (3 at 2.73 to 2.80 and 1 at 3.34 Å) [CdAs₄ tetrahedron, uneven bonds, angles 100 to 119°]. As1 has 6 Cd (2 at 2.80, 2 at 2.83 and 2 at 3.10 Å). As2 has 6 Cd (2 at 2.70, 2 at 2.73 and 2 at 3.41 Å). As3 has 6 Cd (4 at 2.71 to 2.78 and 2 at 3.28 to 3.34 Å).", "Formation energy: −0.089 eV per atom, from hcp Cd (space group P6_3/mmc) and grey As (space group R-3m).", "Magnetism: no moments. No lower state came from starting with parallel spins.", "Band gap (vdW-DF2): none, or under 0.05 eV, as the valence and conduction bands touch or nearly do. The density of states at the Fermi level, averaged over about 0.1 eV, is under 0.02 per eV per atom."]}, "run_times": {"this_calculation": ["The learned potential PET-MAD, first guess at the structure, which DFT may not use (80 atoms): 16 s on 4 vCPUs (AMD EPYC).", "VASP, vdW-DF2 single point, 4 runs (80 atoms): from 49 min (16 k-points, light settings) to 85 min (16 k-points, spin-polarised, light settings) on 32 vCPUs, summing to 4.4 h.", "The learned potential PET-OMat, finite-difference Hessian to precondition DFT's relaxation (80 atoms): 12 s on 4 vCPUs (Intel Xeon).", "VASP, vdW-DF2 relaxation (80 atoms, 16 k-points, 6 steps): 8.0 h on 32 vCPUs (AMD EPYC).", "VASP, vdW-DF2 single point with band energies (80 atoms, 3×3×3 k-mesh, bands at 50 k-points): 5.1 h on 32 vCPUs (Intel Xeon).", "Together these used 559 vCPU-hours."]}}